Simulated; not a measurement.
{"formula": "SmCrGe3", "space_group": "P6_3/mmc", "property": "altermagnetism and spin splitting", "method": {"name": "r²SCAN", "program": "our DFT code", "known_error": "Its classing of a given order agreed with a second analysis for all 137 antiferromagnets in our tests, so it is as sure as the calculated order and structure."}, "notes": ["In the calculated order, spins are opposed in half of the Cr–Cr pairs at 2.92 Å. The real crystal's pattern can be another.", "The class leaves out the moments of the 4f electrons that are held in the core, and so holds only while those have no order of their own.", "The remaining notes are on the crystal's structure and ground state.", "Sm is calculated as trivalent, with its 4f electrons held in the core, so their moment and levels are left out. Its PAW file is pslibrary's, regenerated with an added f projector that was set by agreement with VASP.", "r²SCAN puts the magnetic metals Cr, Fe and Co too low in energy beside many of their compounds, so one that has been made can seem unstable, most of all where that element is among its competing phases.", "r²SCAN can give a metal moments that are too large, or that the real one lacks, and can choose the wrong order."], "structure": {"cell": {"a": 6.114, "c": 5.832}, "sites": [["Sm", "2c", "1/3", "2/3", 0.25], ["Cr", "2a", 0, 0, 0], ["Ge", "6h", 0.8045, 0.609, 0.25]], "relaxed_in": "r²SCAN", "starting_structure": "a calculated one from the Materials Project"}, "values": {"is_altermagnet_without_4f_moments": false, "largest_spin_moment_within_a_sphere_without_4f_moments_μB": 2.65, "best_other_order_less_best_altermagnet_meV_per_magnetic_atom": -80}, "ground_state": {"method": "r²SCAN", "program": "our DFT code", "energy_above_hull_meV_per_atom": 60, "magnetic_order_without_4f_moments": "antiferromagnetic"}, "notes_on_the_results": {"notes": ["It isn't an altermagnet, since a translation takes one spin's atoms to the other's, which makes the two spins' bands the same at every k-point. Of the orders that were searched, the best altermagnet lies 80 meV per Cr higher."]}}